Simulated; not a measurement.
{"formula": "La5GeBi2", "space_group": "Pbam", "property": "magnetic ground state among collinear orders", "method": {"name": "r²SCAN+rVV10", "program": "dft", "known_error": "On metals with no moment on V to Ni or in an f shell in our tests, it told rightly whether a magnet has a net moment or is an antiferromagnet in 4 of 7, gave moments to 7 of 18 that have no magnetic order, and made weak magnets' moments several times too large. Its competing phases and elements may have used any of our builds. Put on one zero, their energies agreed within 0.13 meV per atom in nine of ten, but about one magnetic run in fifty ended in another state."}, "notes": ["The moments are spins alone, and a site's is that within a sphere whose radius is about 0.4 of its atom's shortest bond.", "A label such as La2 counts that element's sites, in the structure's order.", "The values leave out spin–orbit coupling."], "caution": "Some of these results are doubtful; see the notes after them.", "values": {"magnetic_order": "antiferromagnetic", "kind_of_order_is_decided_in_this_method": true, "net_moment_μB_per_formula_unit": 0.0, "site_moments_μB": {"La2": [0.04, -0.04], "La3": [0.06, -0.06]}, "list_of_orders": [{"order": "the ground state's order", "energy_meV_per_magnetic_atom": -5.4}, {"order": "parallel spins", "energy_meV_per_magnetic_atom": 0}]}, "structure": {"cell": {"a": 8.614, "b": 13.128, "c": 4.677}, "sites": [["La", "2a", 0, 0, 0], ["La", "4g", 0.1363, 0.2935, 0], ["La", "4h", 0.2049, 0.5618, 0.5], ["Ge", "2c", 0, 0.5, 0], ["Bi", "4h", 0.0864, 0.8235, 0.5]], "relaxed_in": "r²SCAN+rVV10", "starting_structure": "a calculated one from the Alexandria database"}, "ground_state": {"method": "r²SCAN+rVV10", "program": "dft", "energy_above_hull_meV_per_atom": 22}, "notes_on_the_results": {"notes": ["By their coarse meshes of k-points, the list's energies can be several meV off.", "The crystal lies 22 meV per atom above another structure of this formula, one built by analogy with a form of Ce₅GeBi₂, in space group Pnma.", "Spins are opposed in all of the La3–La3 pairs at 3.88 Å and in none of the La2–La3 pairs at 4.07 Å. The spins form alternating (010) layers, 1.1 to 1.9 Å apart. DFT often gives a metal weak moments that the real one lacks, so this one's may not be real.", "This is the lowest state found from eight collinear starts. The list's distances and energies, per magnetic atom, are from rougher runs with fewer k-points, on the structure relaxed from parallel spins. With the full k-points, and relaxed only where that promised a gain, this state lies 6.2 meV per magnetic atom below parallel spins. Relaxing this order promised next to no gain, so its structure is the one to which the parallel start relaxed. The atoms that count as magnetic here are 4/5 of the La."]}}